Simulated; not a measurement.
{"film": "amorphous In–Ga–Zn oxide (In:Ga:Zn = 2:1:1)", "defect": "an added H₂ molecule", "series": "H₂ molecules in amorphous In–Ga–Zn oxide (In:Ga:Zn = 2:1:1), from site to site", "method": "Plane-wave PAW DFT in our DFT code, at the one k-point (¼, ¼, ¼) and at the film's own fixed lattice. r²SCAN found the structures, with the middle of a smooth cutoff at 330 eV in the searches and then at 540 eV. HSE06, DD-PBE0 and HISS are single points at those structures, at 510 eV. DD-PBE0 has 1/ε∞ = 0.267 of exact exchange, by the film's calculated ε∞, and HISS is a double range-separated hybrid. An even number of electrons was relaxed without spin, and then tested for a lower magnetic state in r²SCAN, but in the hybrids only at saddles with a narrow gap. \"HSE06, relaxed\" is no single point, but has each structure converged again in HSE06. At each charge DFT relaxed starting structures about the site, and for a full shell that stayed there a learned potential proposed more. The lowest form at the site was taken, which needn't be the lowest in the cell. Where hops were searched, it then settled, step by step, into any lower minimum that it reaches with its electrons kept, either over less than 0.2 eV or, if that minimum is no hop away, by a way no higher than its lowest hop. Values are for the settled form unless they say otherwise. Only intact H₂ was searched, and a split pair may lie lower. Its turning is treated as a harmonic vibration, which is crude in a wide void. A formation energy has the Fermi level at the conduction edge, counts O from ½O₂ and H from ½H₂ at rest, and has Kumagai and Oba's correction for a charge's images. A level (q/q′) is the Fermi level at which those charges tie. Levels are counted from the same method's conduction edge in the perfect cell, with its atoms at rest, so a negative one is in the gap and a positive one in the band. That edge is at Γ, from a 2×2×2 mesh. Electrons that spread over more than a quarter of the atoms are the band's, and give no value. Atoms' shares and charges, lengths and harmonic wavenumbers are r²SCAN's. A free energy adds the ideal gas and three modes for each atom that comes or goes, and no other change in the film's vibrations or edges. To see whether the glass itself had relaxed, each full shell's form was undone, with any missing O put back in the best of up to 25 holes. A form one hop away wasn't, and may include such a gain. It's the end of one of the lowest few hops, and others may end lower. In, Ga and Zn count as bonded to O within 2.65, 2.35 and 2.5 Å, and to H within 2.45, 2.2 and 2.25. A bond to O is broken or made if it passes that by 0.15 Å on both sides. Coordinates are in Å from the O, the vacant site, the H or the middle of two H.", "film's_making": "The film is modelled by 8 cubic, periodic and stoichiometric cells of 171 atoms, with no surface and no hydrogen of their own. A learned potential cooled each from a melt, at 10 K/ps from 1,900 to 700 K, at no pressure. r²SCAN relaxed the cells to zero pressure, though a cube keeps a shear stress of about 1 GPa, and aged them: it put a vacancy (neutral, and +2) or a proton at each O, or a hydride beside each metal atom, relaxed, undid that and relaxed again, and kept any form that was over 0.04 eV lower with no O–O or metal–metal bond. A wider search can still find lower ones. A sputtered or ALD film isn't made so, and its structure may differ.", "known_errors": "At 34 sites r²SCAN's search was repeated with twice the effort and another seed. Of their 60 forms, 49 kept their energy within 0.05 eV. Seven came out lower, by up to 0.4 eV (about 30% of r²SCAN's gap), and four higher, by up to 0.75. Forms in five compositions were relaxed again in cells eight times as large, in r²SCAN at the lower cutoff and with no new search. Some bare vacancies then gave their electrons to the band, and fell by 0.4 to 1.5 eV (30% of r²SCAN's gap or more), so the small cell can hold forms that a film wouldn't. They were all three neutral ones whose filled level lay within 0.3 eV of the conduction edge, three of 13 from there to 0.7, and seven of nine at +1 within 0.6, but none of 13 deeper forms. With electrons kept at the defect, 39 levels moved by 0.05 eV (root mean square; 4% of that gap), and 81 formation energies by 0.06, but 20 others, in which more than five atoms move over 0.5 Å, by 0.18 (15%). At the same structures, 16 r²SCAN levels differed in VASP by 0.04 eV, and 40 formation energies by 0.07 (root mean squares; 3 and 5% of the gap). From each method's conduction edge, 29 levels lay on average 0.57 eV higher in r²SCAN than in the RPA with G₀W₀'s edge, and 0.40 higher in HSE06 (19 and 14% of G₀W₀'s gap). DD-PBE0's and HISS's differed from the RPA's by 2 and 5% of it (root mean squares), though their gaps are 17% wider.", "lab_check": "We found no measured energy of H₂ in such a film, so that is unchecked. In crystalline ZnO, r²SCAN's harmonic H–H stretch was 1.4% under the one that measured lines imply.", "cell": {"atoms": "In36 Ga18 Zn18 O99", "side_Å": 13.0, "film's_density_g/cm³": 6.1}, "site": "cell 3, site 142, an O that was chosen beside its cell's widest void", "cell's_gap_eV": {"r²SCAN": 1.32, "HSE06": 2.39, "DD-PBE0": 3.25, "HISS": 3.36, "HSE06, relaxed": 2.46}, "charges": [{"charge": "0", "starting_structures": "33, of which 6 went to another place or bonding", "hydrogen_is": "H₂", "hydrogen": [{"nearest_O_Å": 2.386, "other_H_Å": 0.748, "Bader_charge_e": -0.02}, {"nearest_O_Å": 2.445, "other_H_Å": 0.748, "Bader_charge_e": 0.0}], "from_the_chosen_site_Å": 2.45, "film's_change": {"furthest_move": "O by 0.16 Å"}, "atoms_within_3.5_Å_xyz": "H 0.05 0.30 -0.22; H -0.05 -0.30 0.22; Zn -1.52 -0.83 -1.89; O 1.99 0.65 -1.56; O -0.57 0.19 2.55; O 0.16 -1.86 -1.95; Ga 0.47 1.65 2.13; O -2.76 -0.25 -0.43; Ga 1.90 -1.18 -1.70; O -0.43 2.74 0.97; Zn 2.70 1.27 0.15; In -2.44 0.46 1.71; O 2.12 0.97 1.92; O 0.32 -2.69 1.52; O -0.85 0.47 -3.17; Zn 0.84 1.47 -2.89; O -0.33 2.93 -1.79", "H's_wavenumbers_cm⁻¹": [4296, 604, 519, 462, 367, 187], "formation_energy_eV": {"r²SCAN": 0.18, "HSE06": 0.3, "DD-PBE0": 0.29, "HISS": 0.26, "HSE06, relaxed": 0.32}, "to_add_for_a_free_energy_eV": {"for its H, against 0.05 bar of H₂": {"100 °C": 0.59, "250 °C": 0.8, "400 °C": 1.0}}}], "note_on_the_runs": "A run of rough relaxations has up to four, with the time of all and the steps of the longest.", "run_times": ["rough r²SCAN relaxations of a search, in our DFT code, 11 runs (171 to 173 atoms): 52 to 703 s each on 8 vCPUs (AMD EPYC).", "relaxations with a learned potential, and not DFT (173 atoms): 8 s on one shared H100.", "r²SCAN relaxation and single point, in our DFT code, 2 runs (171 to 173 atoms): 244 to 275 s each on 8 vCPUs (AMD EPYC).", "single points in HSE06, DD-PBE0, HISS, with the search for lower states, in our DFT code, 2 runs (171 to 173 atoms): 40 to 49 s each on one H200.", "HSE06 relaxation and single point, in our DFT code, 2 runs (171 to 173 atoms): 24 to 31 s each on one H200.", "r²SCAN force constants by finite differences, in our DFT code (173 atoms): 546 s on 8 vCPUs (AMD EPYC).", "the molecule H₂ in each method, in our DFT code (2 atoms): 179 s on 8 vCPUs (AMD EPYC).", "single points in r²SCAN, HSE06, DD-PBE0, HISS, with the search for lower states, in our DFT code (171 atoms): 134 s on one H200.", "single points in HSE06, with the search for lower states, in our DFT code (171 atoms): 36 s on one H200."]}